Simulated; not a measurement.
{"formula": "SrBi2O6", "space_group": "P-31m", "property": "quasiparticle band gap", "method": {"name": "G₀W₀ from r²SCAN, without phonons or spin–orbit coupling, but for the values that name the coupling", "program": "dft", "known_error": "In our tests on nine simple compounds of Tl, Pb or Bi, G₀W₀ from r²SCAN was 0.3 eV too wide on average with spin–orbit coupling."}, "notes": ["For the gap with spin–orbit coupling, each band edge is moved as the coupling moves it in r²SCAN.", "Excitons absorb light below this gap: by some tens of meV in a covalent semiconductor, by up to several tenths of an eV in an oxide, and by 1 to 4 eV where molecular ions or separate groups, such as NO₂⁻ or VO₄³⁻, hold them.", "The DFT code gives the quasiparticle levels, and our own scripts extrapolate them in plane waves and k-points and interpolate them onto a denser mesh of k-points.", "Coordinates of k are in the reciprocal axes of the conventional cell."], "caution": "The crystal's structure or ground state is in some doubt; see the notes after the results.", "values": {"band_gap_eV": 3.1, "gap_type": "indirect", "valence_top_at": "near k = (0.33, 0.33, 0.2)", "conduction_bottom_at": "Γ", "least_direct_gap_eV": 3.33, "least_direct_gap_at": "Γ", "numerical_error_eV": 0.06, "quasiparticle_weight_at_valence_top": 0.72, "quasiparticle_weight_at_conduction_bottom": 0.79, "gap_between_the_same_states_in_r²SCAN_eV": 1.78, "gap_between_the_same_states_with_bare_exchange_eV": 10.0, "band_gap_with_spin_orbit_eV": 3.14, "least_direct_gap_with_spin_orbit_eV": 3.34}, "measured": ["Measured: band gap 1.93 eV (PbSb2O6 type).", "Measured: optical gap 2.0 eV (diffuse reflectance).", "Measured: optical gap 1.93 eV (diffuse reflectance)."], "structure": {"cell": {"a": 5.571, "c": 5.369}, "sites": [["Sr", "1a", 0, 0, 0], ["Bi", "2d", "1/3", "2/3", 0.5], ["O", "6k", 0.3706, 0, 0.2831]], "relaxed_in": "r²SCAN", "starting_structure": "a measured one from the Crystallography Open Database"}, "ground_state": {"method": "r²SCAN", "program": "dft", "energy_above_hull_meV_per_atom": 21, "band_gap_eV": 1.77, "band_gap_with_spin_orbit_eV": 1.81, "magnetic_order": "none"}, "notes_on_the_results": {"notes": ["On 36 k-points, with the screening and the empty bands cut off at 100 eV, G₀W₀'s gap is an unconverged 2.96 eV. Extrapolating the mesh, from 24 and 36 points, changes that by +0.01 eV. Extrapolating the basis, by runs with harder PAW files and cutoffs of up to 260 eV on a coarser mesh, and by a remainder that is fitted to higher cutoffs in small cells, changes it by +0.13 eV. An edge lies between the mesh's points, where the correction is interpolated. The numerical error is about ±0.06 eV, mostly from the basis.", "The remaining notes are on the crystal's structure and ground state.", "Learned potentials relaxed some other structures of this formula and put them higher, and DFT didn't calculate them, so one may still be lower."]}, "run_times": {"this_property": ["G₀W₀@r²SCAN quasiparticle energies with their ground state, 6 runs (9 atoms): from 7 s (3 k-points, 366 bands, 100 eV screening cutoff) to 24 s (3 k-points, 1,420 bands, 260 eV screening cutoff) on 4 vCPUs, summing to 87 s.", "r²SCAN single point with band energies (9 atoms, 80 k-points, bands at 11 k-points): 6 s on 4 vCPUs (Intel Xeon 6975P-C).", "r²SCAN+SOC single point with band energies (9 atoms, 80 k-points, with a search for the band edges over many further k-points): 10 s on 16 vCPUs (AMD EPYC).", "Together these used 8.9 vCPU-minutes."]}}